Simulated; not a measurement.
{"formula": "RhPb", "space_group": "P6/mmm", "property": "relaxed structure and ground state", "method": {"name": "optB88-vdW", "program": "VASP 6.6.1", "in_general": "The crystal is relaxed with density functional theory in VASP, a plane-wave PAW code, using optB88-vdW, a nonlocal van der Waals functional, with spin. DFT starts from a learned potential's guess (PET-MAD or PET-OMat) where that lies near the starting structure, and from the starting structure too where the guess goes far. A few collinear magnetic orders are tried wherever a moment survives, and the relaxation keeps the starting symmetry unless such an order lowers it. All this is at 0 K, for perfectly ordered crystals, without zero-point energy, spin–orbit coupling or a Hubbard U. VASP gives the energies, forces and stresses, and our own optimiser moves the atoms and the cell, with the stress corrected for the finite cutoff."}, "values": {"volume_Å3_per_atom": 21.59, "density_g_per_cm3": 11.93, "formation_energy_eV_per_atom": -0.039, "band_gap_eV": 0.0, "magnetic_order": "none"}, "structure": {"cell": {"a": 5.758, "c": 4.511}, "sites": [["Rh", "3f", 0.5, 0, 0], ["Pb", "1a", 0, 0, 0], ["Pb", "2d", "1/3", "2/3", 0.5]], "relaxed_in": "optB88-vdW", "starting_structure": "a measured one from the Crystallography Open Database", "before_relaxation": {"space_group": "P6/mmm", "cell": {"a": 5.678, "c": 4.428}, "sites": [["Rh", "3f", 0.5, 0, 0], ["Pb", "1a", 0, 0, 0], ["Pb", "2d", "1/3", "2/3", 0.5]]}}, "measured": ["Measured at an unlisted temperature: a = 5.678 Å and c = 4.428 Å (Zeitschrift für Metallkunde 63, 751, 1972; COD 1537877). The relaxed volume is 4.8% larger."], "notes_on_the_results": {"notes": ["Relaxed RhPb: space group P6/mmm, 6 atoms in the primitive cell, 21.59 Å³ per atom, 11.93 g/cm³", "Neighbours: Rh has 6 Pb (4 at 2.80 and 2 at 2.88 Å) and 4 Rh at 2.88 Å. Pb1 has 6 Rh at 2.88 Å. Pb2 has 6 Rh at 2.80 Å and 3 Pb at 3.32 Å.", "Formation energy: −0.039 eV per atom, from fcc Rh (space group Fm-3m) and fcc Pb (space group Fm-3m).", "Magnetism: no moments. No lower state came from starting with parallel spins.", "Band gap (optB88-vdW): none, so it is a metal. The density of states at the Fermi level, averaged over about 0.1 eV, is 0.37 per eV per atom."]}, "run_times": {"this_calculation": ["VASP, optB88-vdW single point, 4 runs (6 atoms): from 36 s (252 k-points, light settings) to 60 s (441 k-points) on 16 vCPUs (AMD EPYC), summing to 3.4 min.", "The learned potential PET-OMat, finite-difference Hessian to precondition DFT's relaxation, 2 runs (6 atoms): 8 to 11 s each on 4 vCPUs (AMD EPYC).", "VASP, optB88-vdW relaxation, 2 runs (6 atoms): 2.1 min (175 k-points, 3 steps) and 4.6 min (441 k-points, 4 steps) on 16 vCPUs.", "VASP, optB88-vdW single point with band energies (6 atoms, 441 k-points, bands at 96 k-points): 1.7 min on 16 vCPUs (AMD EPYC).", "Together these used 3.2 vCPU-hours."]}}